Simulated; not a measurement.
{"formula": "LaCo2Ga5", "space_group": "Immm", "property": "electric field gradients and quadrupole couplings", "method": {"name": "r²SCAN", "program": "dft", "known_error": "In our tests on 74 crystals, none a known magnet or with a U, 83 quadrupole couplings lay typically 10% from the measured ones, but small ones can be far off, and in four salts with nearly degenerate d orbitals Fe's Mössbauer splittings were mostly 1.6 to 3 times too large."}, "notes": ["The gradients are for atoms at rest. Vzz is the tensor's principal value of largest size. A coupling is the size of eQVzz/h, for the isotope's tabulated quadrupole moment Q (Stone, IAEA, INDC(NDS)-0833, 2021). A site's number counts its element's sites in the structure's order.", "The gradients are those of the magnetic state, whose order, uneven filling of the orbitals or slight distortion can give a site a gradient or an asymmetry that the structure's symmetry forbids. Where it makes a site's atoms differ, the largest is given. An NQR line leaves out the hyperfine field of that order, which would split it.", "The remaining notes are on the crystal's structure and ground state.", "r²SCAN puts the magnetic metals Cr, Fe and Co too low in energy beside many of their compounds, so one that has been made can seem unstable, most of all where that element is among its competing phases."], "caution": "Some of these results are doubtful; see the notes after them.", "structure": {"cell": {"a": 4.007, "b": 6.835, "c": 9.815}, "sites": [["La", "2a", 0, 0, 0], ["Co", "4j", 0.5, 0, 0.2702], ["Ga", "2d", 0.5, 0, 0.5], ["Ga", "8l", 0, 0.1927, 0.3382]], "relaxed_in": "r²SCAN", "starting_structure": "a calculated one, made by putting other elements into a structure from the Materials Project or the Crystallography Open Database and relaxing it with the learned potential PET-OMat"}, "values": {"sites": {"La": {"Vzz_1e21_V_per_m2": 10.0, "asymmetry": 0.16, "isotope": "139La", "quadrupole_coupling_size_MHz": 49.9, "highest_NQR_line_MHz": 10.7}, "Co": {"Vzz_1e21_V_per_m2": -0.95, "asymmetry": 0.77, "isotope": "59Co", "quadrupole_coupling_size_MHz": 9.64, "highest_NQR_line_MHz": 1.93}, "Ga1": {"Vzz_1e21_V_per_m2": -15.8, "asymmetry": 0.29, "Vzz_axis": "along c (towards a neighbouring Co)", "isotope": "69Ga", "quadrupole_coupling_size_MHz": 65.3, "highest_NQR_line_MHz": 33.1}, "Ga2": {"Vzz_1e21_V_per_m2": 7.03, "asymmetry": 0.64, "Vzz_axis": "along c", "isotope": "69Ga", "quadrupole_coupling_size_MHz": 29.1, "highest_NQR_line_MHz": 15.5}}}, "ground_state": {"method": "r²SCAN", "program": "dft", "energy_above_hull_meV_per_atom": 25, "magnetic_order": "antiferromagnetic", "kind_of_order_is_decided_in_this_method": false}, "notes_on_the_results": {"notes": ["By Löwdin's projections, Ga1's p orbital along the axis of Vzz holds 0.84 electrons, and the two across it 0.64 each on average; Ga2's p orbital along the axis of Vzz holds 0.67 electrons, and the two across it 0.77 each on average. These counts move charge from anions to cations, so they compare only between sites with like neighbours, and to about 0.03 electron. In our tests such counts followed large changes of a gradient, but not always those of about 10%.", "At La and Co, a coarser mesh of k-points may change the gradient by up to a quarter, or by 0.04 × 10²¹ V/m² where it is small.", "The remaining notes are on the crystal's structure and ground state.", "The magnetic order is undecided, since the lowest states are too close to rank with confidence. Only some starts reach its moments, and DFT often gives such a metal moments that the real one lacks, so this one's may not be real."]}, "run_times": {"this_property": ["r²SCAN single point with electric field gradients, 2 runs (16 atoms, spin-polarised): 74 s (384 k-points) and 2.8 min (800 k-points) on 16 vCPUs (AMD EPYC).", "r²SCAN single point (16 atoms, 360 k-points, spin-polarised): 92 s on 16 vCPUs (AMD EPYC).", "Together these used 89 vCPU-minutes."]}}